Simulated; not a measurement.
{"material": "amorphous SiO₂/largely crystalline HfO₂ with an oxide layer of 75% Ca and 25% Na", "family": "dipole layers between amorphous silica and largely crystalline hafnia", "design": {"dopant": "Ca", "codopant": "Na", "share": 25}, "added_cations_1e14_per_cm2": {"Ca": 5.44, "Na": 1.81}, "method": "Learned potentials made this structure. NEP89 quenched the two films, and PET-MAD relaxed them, and then, with every mass set to 25 u, melted the middle of the stack at 5000 K, held it at 3200 K for 4.5 ps, cooled it to 1400 K in 9 ps and then to 100 K, and relaxed it. r²SCAN at 500 eV (PAW, Γ point, dipole correction) then relaxed it for up to 12 steps, towards 0.12 eV/Å. Atoms tagged 0 stayed where the potentials put them, and those tagged 2 moved as one body. The undoped stacks' and crystalline oxides' values were calculated beforehand in the DFT code, with the same PAW files. A threshold shift is the vacuum step of a blank, which is the same stack with a layer of HfO₂, less this stack's.", "check_against_measurements": "This method missed its check: for six elements, differences between mean shifts were 0.32 V off, where 0.25 was allowed and predicting no change gives 0.44. That supports a large change's direction, and not its size. The other quantities are unchecked. No measured shift was compared for Ca. No measured shift was compared for Na.", "limits": "There is no silicon channel, gate metal or fixed charge, and the layer was put at the interface by hand. The potentials have no explicit long-range electrostatics. PET-MAD's energies favour large dipoles more than r²SCAN's do, so it probably exaggerates differences between layers. The slab's free faces can set its gap. The melt's height is fixed by an assumed volume for each oxide, which the added thickness mostly repeats.", "note": "This is one small glass. Its step scatters from glass to glass by 0.6 to 1.2 V, depending on the layer, so only the mean of many is a prediction. A state's shares are as the DFT code divides it among the atoms, and another division would give other shares.", "zero_of_the_shifts": "The blank only adds HfO₂ to HfO₂, which should shift nothing, yet its vacuum step lies 0.26 ± 0.05 V from that of the stack with no layer, for an unknown cause. So the zero of these shifts is unsure by about that much, and those from the blank were mostly more negative than the measured ones.", "threshold_shift_of_all_cells_V": {"mean": -1.138, "standard_error": 0.086, "cells": 128, "mean_from_the_stack_with_no_layer": -0.874}, "r2SCAN": {"vacuum_step_hafnia_less_silica_eV": 0.076, "slab_gap_eV": 4.067, "highest_filled_state_shares": {"Si": 0.0, "O": 0.95, "Hf": 0.05, "Ca": 0.0, "Na": 0.0}, "lowest_empty_state_shares": {"Si": 0.2, "O": 0.7, "Hf": 0.0, "Ca": 0.06, "Na": 0.03}, "threshold_shift_V": -2.478, "largest_force_left_eV_per_angstrom": 0.086, "dopants": {"Ca": {"effective_coordination_number": 4.38, "oxygen_bond_angstrom": 2.326, "share_of_its_oxygens_on_Si": 0.52, "share_of_its_oxygens_on_Hf": 0.56}, "Na": {"effective_coordination_number": 4.64, "oxygen_bond_angstrom": 2.459, "share_of_its_oxygens_on_Si": 0.91, "share_of_its_oxygens_on_Hf": 0.18}}, "Si_O_Si_bridges": 43, "oxygens_on_one_Si": 10, "O_O_bonds": 0}, "structure_from_the_learned_potentials": {"cell_angstrom": [10.5, 10.5, 28.0], "elements": "Si O O O O O Si Si Si O O Si O O O O Si O Si O O Si Si O O O Si O O Si O O Si Si O Si O Si O O Si Si Si O O O O O Si O O O O O O O O O Si O O O Si O Si O Si O O O Si O Hf Hf Hf O O O O O O O O O O O O Hf Hf Hf O O Hf Hf Hf O Hf Hf O Hf Hf O O O O O Hf O O O Hf Hf O Hf O O O Hf O Hf O O O O O O O O Hf O O O O O O Hf Hf Hf O Hf O O O O Ca O Ca Na Ca O Ca O O Na Ca O O O Ca", "tags": "111000101110100101011000000101000111100011001001010100101011011010010101222211222112211111121122212121211122111121112212211112222212212122211122111111111111111", "positions_angstrom": [[9.567, 4.087, 12.621], [9.074, 5.236, 9.621], [5.265, 9.473, 10.091], [1.648, 9.165, 5.437], [3.771, 7.743, 5.059], [7.476, 1.032, 5.7], [3.197, 1.017, 11.587], [8.667, 5.42, 8.113], [8.121, 7.998, 15.308], [0.529, 10.187, 12.748], [6.323, 3.538, 10.675], [5.131, 8.196, 5.846], [9.951, 8.479, 10.762], [7.151, 5.95, 7.993], [3.136, 3.356, 7.002], [6.486, 5.333, 12.513], [9.757, 3.975, 6.091], [8.157, 3.207, 12.486], [4.71, 3.02, 6.974], [4.38, 1.697, 10.72], [1.74, 4.101, 9.343], [0.182, 9.459, 6.053], [2.316, 7.725, 5.755], [6.136, 0.165, 7.722], [9.752, 8.157, 5.716], [8.655, 4.036, 7.279], [6.038, 0.501, 6.163], [2.899, 10.046, 10.927], [9.465, 2.635, 5.286], [1.566, 3.654, 10.974], [4.958, 1.707, 6.036], [1.26, 6.576, 5.336], [10.224, 6.617, 5.901], [3.966, 8.763, 10.847], [3.674, 0.838, 13.096], [5.611, 2.287, 9.949], [7.52, 6.975, 14.162], [5.891, 5.716, 7.004], [1.317, 1.88, 8.304], [0.708, 3.971, 6.808], [6.415, 10.185, 9.233], [6.6, 3.72, 12.275], [0.189, 0.71, 8.463], [9.818, 6.382, 7.472], [7.526, 7.596, 11.56], [0.458, 9.828, 7.629], [9.933, 0.17, 5.337], [6.785, 1.152, 9.888], [9.016, 1.282, 6.054], [2.031, 2.16, 11.37], [6.062, 6.858, 5.83], [10.459, 0.478, 10.048], [9.345, 1.273, 7.674], [4.539, 5.926, 7.896], [3.436, 7.681, 9.696], [2.402, 7.455, 7.366], [9.126, 5.687, 12.39], [9.585, 5.311, 5.163], [10.231, 10.064, 11.42], [2.091, 4.975, 11.685], [4.741, 8.423, 7.417], [4.174, 7.988, 12.2], [7.68, 6.429, 12.678], [5.104, 2.772, 8.519], [8.304, 8.786, 10.839], [5.697, 9.625, 5.34], [1.774, 3.389, 7.873], [10.425, 3.655, 11.266], [5.662, 4.224, 6.405], [5.625, 2.933, 13.209], [3.788, 7.325, 8.172], [7.701, 9.188, 9.391], [4.543, 4.724, 22.501], [8.043, 9.977, 22.519], [6.293, 2.06, 21.404], [8.043, 0.945, 21.127], [2.903, 2.339, 19.304], [10.252, 3.844, 13.976], [6.295, 8.683, 22.888], [4.544, 3.472, 20.916], [8.047, 8.726, 20.934], [9.561, 7.44, 15.84], [4.496, 2.496, 17.164], [6.291, 5.872, 22.934], [6.29, 0.626, 22.94], [4.352, 7.588, 17.23], [4.755, 5.092, 17.01], [2.91, 6.1, 16.75], [4.364, 8.772, 18.823], [6.169, 6.399, 17.582], [6.282, 2.386, 19.216], [4.543, 0.944, 21.119], [10.094, 6.178, 17.39], [1.15, 3.644, 18.776], [4.543, 9.979, 22.516], [1.043, 0.946, 21.12], [1.043, 4.726, 22.506], [8.068, 3.913, 18.826], [4.545, 8.724, 20.933], [4.314, 2.007, 14.613], [8.042, 4.724, 22.505], [3.238, 3.613, 14.559], [2.793, 0.629, 22.937], [3.001, 6.654, 14.935], [7.894, 0.191, 17.684], [2.799, 4.828, 18.702], [2.795, 7.314, 21.413], [9.79, 3.432, 22.88], [9.955, 4.775, 18.936], [9.926, 1.196, 15.488], [4.556, 3.808, 18.763], [1.098, 8.623, 18.807], [9.796, 8.685, 22.89], [6.371, 1.39, 17.358], [8.047, 2.728, 17.218], [8.428, 9.419, 14.642], [8.044, 6.2, 21.121], [9.792, 2.063, 21.408], [4.961, 10.496, 17.931], [9.795, 7.316, 21.414], [2.795, 5.873, 22.934], [2.611, 9.972, 18.677], [9.755, 2.273, 19.268], [9.902, 7.448, 19.125], [1.166, 2.108, 17.438], [2.794, 3.433, 22.872], [1.038, 3.472, 20.922], [9.794, 0.628, 22.941], [2.793, 2.062, 21.403], [8.043, 3.473, 20.919], [6.161, 7.687, 19.197], [9.793, 5.873, 22.934], [1.045, 6.197, 21.12], [10.444, 9.899, 17.768], [1.044, 8.723, 20.932], [9.632, 1.222, 17.459], [1.043, 9.979, 22.515], [6.294, 7.315, 21.413], [6.292, 3.431, 22.873], [3.041, 1.096, 17.612], [6.259, 4.942, 19.082], [1.018, 4.821, 16.837], [4.544, 6.198, 21.116], [2.793, 8.685, 22.886], [0.177, 9.594, 15.041], [1.333, 7.398, 17.238], [8.133, 8.796, 18.62], [3.95, 8.768, 14.303], [3.662, 5.508, 13.221], [2.898, 0.86, 15.651], [1.179, 2.896, 15.251], [8.558, 10.174, 11.7], [2.809, 7.551, 19.39], [8.664, 2.89, 9.81], [8.073, 1.06, 14.153], [6.13, 1.285, 15.358], [8.084, 5.598, 17.442], [7.085, 7.956, 16.55], [0.277, 6.248, 10.539]]}, "structure_after_r2SCAN": {"cell_angstrom": [10.5, 10.5, 28.0], "elements": "Si O O O O O Si Si Si O O Si O O O O Si O Si O O Si Si O O O Si O O Si O O Si Si O Si O Si O O Si Si Si O O O O O Si O O O O O O O O O Si O O O Si O Si O Si O O O Si O Hf Hf Hf O O O O O O O O O O O O Hf Hf Hf O O Hf Hf Hf O Hf Hf O Hf Hf O O O O O Hf O O O Hf Hf O Hf O O O Hf O Hf O O O O O O O O Hf O O O O O O Hf Hf Hf O Hf O O O O Ca O Ca Na Ca O Ca O O Na Ca O O O Ca", "tags": "111000101110100101011000000101000111100011001001010100101011011010010101222211222112211111121122212121211122111121112212211112222212212122211122111111111111111", "positions_angstrom": [[9.648, 4.241, 12.575], [9.109, 5.239, 9.61], [5.393, 9.506, 10.091], [1.648, 9.165, 5.437], [3.771, 7.743, 5.059], [7.476, 1.032, 5.7], [3.32, 1.105, 11.603], [8.667, 5.42, 8.113], [8.358, 8.316, 15.16], [0.701, 10.291, 12.701], [6.418, 3.678, 10.558], [5.131, 8.196, 5.846], [10.072, 8.556, 10.728], [7.151, 5.95, 7.993], [3.136, 3.356, 7.002], [6.631, 5.508, 12.454], [9.757, 3.975, 6.091], [8.244, 3.374, 12.362], [4.71, 3.02, 6.974], [4.523, 1.763, 10.755], [1.789, 4.137, 9.316], [0.182, 9.459, 6.053], [2.316, 7.725, 5.755], [6.136, 0.165, 7.722], [9.752, 8.157, 5.716], [8.655, 4.036, 7.279], [6.038, 0.501, 6.163], [3.029, 10.144, 10.909], [9.465, 2.635, 5.286], [1.684, 3.75, 10.969], [4.958, 1.707, 6.036], [1.26, 6.576, 5.336], [10.224, 6.617, 5.901], [4.061, 8.84, 10.822], [3.813, 0.939, 13.106], [5.704, 2.37, 9.934], [7.72, 7.263, 14.045], [5.891, 5.716, 7.004], [1.317, 1.88, 8.304], [0.708, 3.971, 6.808], [6.507, 10.257, 9.227], [6.694, 3.905, 12.157], [0.189, 0.71, 8.463], [9.818, 6.382, 7.472], [7.622, 7.696, 11.425], [0.458, 9.828, 7.629], [9.933, 0.17, 5.337], [6.883, 1.24, 9.843], [9.016, 1.282, 6.054], [2.163, 2.261, 11.361], [6.062, 6.858, 5.83], [10.529, 0.54, 10.048], [9.345, 1.273, 7.674], [4.539, 5.926, 7.896], [3.477, 7.759, 9.683], [2.402, 7.455, 7.366], [9.261, 5.845, 12.322], [9.585, 5.311, 5.163], [10.344, 10.129, 11.423], [2.196, 5.108, 11.616], [4.741, 8.423, 7.417], [4.271, 8.059, 12.168], [7.821, 6.606, 12.606], [5.104, 2.772, 8.519], [8.428, 8.896, 10.769], [5.697, 9.625, 5.34], [1.774, 3.389, 7.873], [10.549, 3.76, 11.272], [5.662, 4.224, 6.405], [5.679, 3.13, 13.041], [3.788, 7.325, 8.172], [7.837, 9.314, 9.319], [4.808, 5.177, 22.378], [8.308, 10.43, 22.397], [6.558, 2.513, 21.282], [8.308, 1.398, 21.004], [3.168, 2.779, 19.186], [10.246, 3.968, 13.962], [6.56, 9.135, 22.766], [4.809, 3.924, 20.794], [8.312, 9.179, 20.811], [9.8, 7.746, 15.664], [4.731, 2.897, 17.011], [6.556, 6.324, 22.811], [6.555, 1.078, 22.818], [4.62, 8.033, 17.088], [5.0, 5.508, 16.909], [3.154, 6.55, 16.733], [4.63, 9.195, 18.705], [6.424, 6.807, 17.473], [6.535, 2.821, 19.077], [4.808, 1.397, 20.996], [10.333, 6.586, 17.286], [1.392, 4.072, 18.663], [4.808, 10.431, 22.393], [1.308, 1.398, 20.997], [1.308, 5.178, 22.384], [8.317, 4.326, 18.7], [4.81, 9.176, 20.81], [4.483, 2.253, 14.544], [8.306, 5.177, 22.382], [3.394, 3.835, 14.391], [3.058, 1.081, 22.814], [3.197, 6.92, 14.87], [8.129, 0.592, 17.531], [3.054, 5.247, 18.587], [3.06, 7.767, 21.291], [10.054, 3.885, 22.757], [10.198, 5.2, 18.83], [10.215, 1.498, 15.42], [4.817, 4.225, 18.636], [1.352, 9.035, 18.702], [10.061, 9.137, 22.767], [6.616, 1.804, 17.237], [8.307, 3.127, 17.086], [8.674, 9.736, 14.513], [8.309, 6.652, 20.998], [10.057, 2.516, 21.286], [5.214, 10.933, 17.86], [10.06, 7.768, 21.292], [3.06, 6.326, 22.812], [2.863, 10.38, 18.583], [10.007, 2.706, 19.149], [10.158, 7.859, 19.007], [1.41, 2.515, 17.351], [3.059, 3.885, 22.749], [1.303, 3.925, 20.8], [10.059, 1.08, 22.818], [3.058, 2.514, 21.28], [8.308, 3.925, 20.797], [6.424, 8.118, 19.068], [10.058, 6.325, 22.812], [1.31, 6.65, 20.998], [10.658, 10.295, 17.7], [1.308, 9.176, 20.81], [9.878, 1.62, 17.369], [1.308, 10.432, 22.393], [6.559, 7.768, 21.29], [6.557, 3.883, 22.751], [3.289, 1.505, 17.545], [6.513, 5.37, 18.973], [1.264, 5.236, 16.749], [4.809, 6.65, 20.993], [3.058, 9.138, 22.764], [0.434, 9.879, 15.056], [1.547, 7.863, 17.083], [8.396, 9.221, 18.509], [4.094, 9.018, 14.229], [3.789, 5.762, 13.148], [3.084, 1.156, 15.612], [1.369, 3.268, 15.187], [8.678, 10.253, 11.661], [3.071, 7.951, 19.237], [8.771, 2.902, 9.875], [8.342, 1.395, 14.168], [6.358, 1.655, 15.244], [8.332, 5.978, 17.312], [7.346, 8.327, 16.416], [0.357, 6.307, 10.45]]}, "run_times": ["melt and quench of 2 cells with the learned potential PET-MAD, 64 runs (159 atoms): 2,047 to 5,089 s each on 4 vCPUs (AMD EPYC, Intel Xeon).", "r²SCAN relaxation, 128 runs (159 atoms): 94 to 1,174 s each on 16 vCPUs (AMD EPYC, Intel Xeon).", "HSE06 single point, 4 runs (159 atoms): 416 to 817 s each on 16 vCPUs (AMD EPYC, Intel Xeon)."]}